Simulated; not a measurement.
{"formula": "La4Bi2S9", "space_group": "Pnma", "property": "point defect", "of": {"defect": "S vacancy", "site": ["S", "4c", 0.4987, 0.25, 0.6119]}, "method": {"name": "HSE06 supercell at one k-point, with the atoms held where r²SCAN+rVV10 left them after a search in PBEsol, and corrected for its size", "program": "VASP 6.6.1, with our DFT code for the band gap and the permittivities, and pydefect 0.10.1 for the correction", "known_error": "Seven anion vacancies' levels were 0.5 eV from measured ones on average."}, "caution": "Some of these results are doubtful; see the notes after them.", "structure": {"cell": {"a": 28.467, "b": 4.025, "c": 12.907}, "sites": [["La", "4c", 0.0509, 0.25, 0.2444], ["La", "4c", 0.1866, 0.25, 0.1124], ["La", "4c", 0.3075, 0.25, 0.9319], ["La", "4c", 0.3206, 0.25, 0.2674], ["Bi", "4c", 0.0606, 0.25, 0.5742], ["Bi", "4c", 0.4344, 0.25, 0.4445], ["S", "4c", 0.1341, 0.25, 0.9013], ["S", "4c", 0.1453, 0.25, 0.322], ["S", "4c", 0.1574, 0.25, 0.598], ["S", "4c", 0.2558, 0.25, 0.7358], ["S", "4c", 0.2687, 0.25, 0.469], ["S", "4c", 0.3881, 0.25, 0.6286], ["S", "4c", 0.4396, 0.25, 0.2115], ["S", "4c", 0.4602, 0.25, 0.9049], ["S", "4c", 0.4987, 0.25, 0.6119]], "relaxed_in": "r²SCAN+rVV10", "starting_structure": "a calculated one from the Materials Project"}, "values": {"host_band_gap_eV": 1.71, "stable_charges": [2, 0], "further_charges_may_be_stable": true, "transition_levels": [{"charges": "+2/0", "above_valence_band_eV": 1.11, "below_conduction_band_eV": 0.6}]}, "ground_state": {"method": "r²SCAN+rVV10", "program": "our DFT code", "energy_above_hull_meV_per_atom": 13, "magnetic_order": "none"}, "notes_on_the_results": {"notes": ["Charges from +2 to 0 were calculated, in a supercell of 180 atoms whose images lie 12.1 Å apart. There, at one mean-value k-point, away from Γ, VASP relaxed eight defect structures with PBEsol, and then, with r²SCAN+rVV10, the best at each charge that the defect held. A relaxation stops, often at its first step in the second functional, once it is predicted to gain under 4 meV more in the first or 8 meV in the second, and that gain is counted. One that runs out of steps may have up to 50 meV left. The size correction (after Kumagai and Oba) uses a static permittivity of 23 to 30 by axis. Of three sites it is on the one that is lowest at a charge of +2, by 0.25 and 0.31 eV in PBEsol. Its other charges were started only there, and on another site its levels may differ. Of the nine sites that S has, only three were calculated.", "VASP then ran HSE06 on three of the defect's structures and on the perfect cell, with the atoms held. Those are the states that were stable in r²SCAN or might become so, and the hybrid hasn't tested any other charge. The valence-band top is the perfect cell's highest level, moved by r²SCAN's step from its k-point to the true top, and the gap of 1.7 eV is HSE06's by our DFT code. These values leave out spin–orbit coupling, which narrows the ground state's gap by 0.03 eV.", "As the Fermi level rises through the gap, the defect's charge goes from +2 to 0. (+2/0) lies 1.11 eV above the valence-band top and 0.60 eV below the conduction-band bottom. It takes more than one electron at once (negative U), and there the charge +1 lies 0.21 eV higher. No negative state was found to be stable in the gap.", "Counting from the valence-band top, the study from r²SCAN+rVV10's energies, in the same gap, has (+2/0) at 1.13 eV.", "At a charge of +2, its 3 nearest Bi (at first 2.83 to 2.86 Å away) move about 0.2 Å outwards, its 2 nearest La (at first 2.99 Å away) move about 0.1 Å outwards, and its nearest S (at first 3.16 Å away) moves about 0.45 Å inwards. At a charge of 0, its 3 nearest Bi (at first 2.83 to 2.86 Å away) move by up to 0.3 Å outwards and 0.3 Å inwards, its 2 nearest La (at first 2.99 Å away) move about 0.1 Å outwards, and its nearest S (at first 3.16 Å away) moves about 0.4 Å inwards.", "Much of the conduction-band bottom lies on La, whose 4f levels r²SCAN+rVV10 misplaces, so the defect's levels are less sure than usual. No run was made at a negative charge, since the search stops where PBEsol shows no level of the defect's own for more electrons, so such a state isn't ruled out.", "The remaining notes are on the crystal's structure and ground state.", "Spin–orbit coupling narrows the gap in r²SCAN+rVV10 little, if at all. In our tests on such compounds of Pb, Bi or Po, that gap was typically 20 to 30% narrower than HSE06's, which may itself be too wide."]}, "run_times": {"this_property": ["Our DFT code, r²SCAN single point, 2 runs (60 atoms): 23 s (10 k-points) and 47 s (28 k-points) on 16 vCPUs (AMD EPYC).", "Our DFT code, r²SCAN single point with band energies, 2 runs (60 atoms, 10 k-points): 35 s (bands at 9 k-points) and 99 s (bands at 40 k-points) on 16 vCPUs (AMD EPYC).", "Our DFT code, HSE06 single point (60 atoms, 6 k-points): 12 min on 32 vCPUs (AMD EPYC).", "Our DFT code, r²SCAN single point with band energies (60 atoms, 21 k-points, bands at 4 k-points): 21 s on 16 vCPUs (AMD EPYC).", "Our DFT code, r²SCAN DFPT Γ-point phonons, permittivity and Born charges with their ground state (60 atoms, 16 k-points, further k-points of its own for the field's response): 15 min on 16 vCPUs (AMD EPYC).", "pydefect, finite-size charge corrections, 10 runs: 2 to 4 s each on 4 vCPUs, summing to 31 s.", "Its runs, timed or not, include those on the perfect crystal, and the semilocal search for the defect's structures."]}}